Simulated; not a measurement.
{"material": "amorphous InTaO₄ on monolayer MoS₂", "family": "amorphous insulators on monolayer channels", "design": {"channel": "MoS2", "host": "In", "guest": "Ta", "share": 0.5, "nitrogen": 0}, "what": "one periodic stack of amorphous InTaO₄ and monolayer MoS₂, with two interfaces", "formula": "In19Mo12Ta19H8O80S24", "method": "A stack is periodic, with one perfect trigonal prismatic sheet of 12 formula units between the two faces of a film of the insulator. The film was melted and quenched alone by the learned potential PET-MAD, with every mass set to 25 u, and four hydrogens on each face, which extra anions balance (two H₂O in an oxide). Restraints kept it within 21 Å, the anions apart, and each hydrogen on an anion near its face. That potential, with D3's dispersion, laid the sheet on the film and set the stack's height. Then r²SCAN+rVV10 relaxed its atoms for up to about eight steps at Γ, and r²SCAN at one other k-point lined up the sheet and the film's middle by the potentials at their atoms. The insulator's edges are medians over 6 cells of the glass alone, which PET-MAD quenched and r²SCAN relaxed. They are from PBE0 with 1/ε∞ of exact exchange, in one snapshot of PET-MAD's zero-point and 300 K vibrations. The sheet is cut from the 2H crystal, as r²SCAN+rVV10 relaxes that. Its edges are the free sheet's in HSE06, each moved as spin–orbit coupling moves r²SCAN's. The code is our DFT code, but for the crystal, the spin–orbit shifts and the glass's ε∞, which are VASP's.", "check_against_measurements": {"summary": "This method failed its check, against 20 barriers for holes by photoemission on MoS₂ and WS₂ of one or more layers. A change of insulator was 1.31 eV off (root mean square), where 0.5 was allowed and predicting no change gives 1.28. The values were 1.0 eV off, and the worst, one each of TiO₂ and ZnO, 2.5 eV. Three changes of channel on silica were 0.95 eV off, against 0.57. Six conduction edges by internal photoemission were from 0.4 eV too low to 1.4 eV too high. These figures are from before hydrogen was tethered to the anions in the melt. The channel's gap, which the barrier for electrons subtracts, is unchecked, as are the density, the permittivity and the bonds.", "properties": {}}, "caveats": ["The barriers rest on the dipoles of the film's faces, which the potential and the assumed amount of hydrogen set, and the standard errors leave that out. The potential feels no long-range field, and nothing keeps a film unpolarised. So a stack's barriers are for the film's middle, between faces whose own can differ by 2 eV. An insulator that is grown on a sheet may meet it quite differently, and its screening of the sheet's gap isn't included.", "A stack has a gap if r²SCAN gives it over 0.3 eV at its one k-point. The others are averaged in, and the mean is unsound if they are the majority.", "By our own rule, a cell is partly crystallised if its cations' strongest Bragg peak is over half a perfect crystal's. Glassy ones have 0.15 to 0.4 of it, and some lie between.", "The hybrid's gaps of these glasses can miss those of real films by about 2 eV either way. Silica's is 9.9 eV against a measured 8.9 (Afanas'ev and Stesmans, 2000).", "The quick quench leaves defects in some films, such as molecules of water, or silicon with under four anions."], "this_stack": {"electron_barrier_ev": 0.903, "hole_barrier_ev": 1.724, "r2scan_gap_at_one_k_point_ev": 2.11}, "mean_of_all_stacks": {"electron_barrier_ev": 0.655, "hole_barrier_ev": 1.969, "percent_with_a_gap": 100.0}, "partly_crystallised": false, "strongest_bragg_peak_of_the_cations": 0.288, "closest_pair_across_without_hydrogen": {"atoms": "S–O", "angstrom": 2.89}, "hydrogens_on_no_anion": 0, "oxygens_with_two_or_more_hydrogens": 2, "quench_ps": 15.0, "structure_from_learned_potential": {"lattice_angstrom": [[11.0, 0.0, 0.0], [-5.5, 9.526, 0.0], [0.0, 0.0, 25.738]], "sites_fractional": [["Mo", 0.1633, 0.6854, 0.0535], ["S", 0.8299, 0.3517, 0.9933], ["S", 0.8302, 0.3528, 0.114], ["Mo", 0.3303, 0.018, 0.054], ["S", 0.9971, 0.686, 0.9932], ["S", 0.9971, 0.6856, 0.1142], ["Mo", 0.1632, 0.1862, 0.0547], ["S", 0.8317, 0.8539, 0.9931], ["S", 0.8295, 0.8515, 0.1138], ["Mo", 0.3292, 0.5186, 0.0537], ["S", 0.9974, 0.1862, 0.9938], ["S", 0.9959, 0.1863, 0.1146], ["Mo", 0.4964, 0.8515, 0.0534], ["S", 0.1629, 0.5185, 0.9933], ["S", 0.1633, 0.5195, 0.114], ["Mo", 0.4963, 0.3525, 0.0541], ["S", 0.1625, 0.0188, 0.9949], ["S", 0.1634, 0.0183, 0.1144], ["Mo", 0.6631, 0.6858, 0.0528], ["S", 0.3289, 0.3515, 0.9938], ["S", 0.3307, 0.3537, 0.1147], ["Mo", 0.83, 0.0192, 0.0539], ["S", 0.4953, 0.6845, 0.9927], ["S", 0.4967, 0.6855, 0.1136], ["Mo", 0.6632, 0.1849, 0.054], ["S", 0.3302, 0.8522, 0.993], ["S", 0.3304, 0.8514, 0.114], ["Mo", 0.8306, 0.5196, 0.0536], ["S", 0.4971, 0.1864, 0.9941], ["S", 0.496, 0.1848, 0.1141], ["Mo", 0.9965, 0.851, 0.054], ["S", 0.6633, 0.518, 0.9935], ["S", 0.6638, 0.5214, 0.1134], ["Mo", 0.997, 0.3527, 0.0538], ["S", 0.6634, 0.0188, 0.9936], ["S", 0.6624, 0.0179, 0.1142], ["O", 0.5705, 0.1, 0.8841], ["O", 0.8213, 0.7713, 0.6659], ["O", 0.4038, 0.8696, 0.4921], ["O", 0.7216, 0.9323, 0.4635], ["O", 0.5941, 0.3595, 0.2052], ["In", 0.6312, 0.7638, 0.6355], ["Ta", 0.8251, 0.1525, 0.4981], ["O", 0.796, 0.0539, 0.7138], ["O", 0.7542, 0.9813, 0.8737], ["O", 0.9371, 0.7627, 0.3699], ["O", 0.669, 0.0412, 0.5434], ["O", 0.4431, 0.3062, 0.5729], ["O", 0.9611, 0.885, 0.4761], ["In", 0.8439, 0.6028, 0.6318], ["O", 0.9653, 0.0813, 0.5354], ["O", 0.124, 0.0837, 0.3944], ["O", 0.1065, 0.0455, 0.7498], ["In", 0.5964, 0.3525, 0.2836], ["Ta", 0.0456, 0.7478, 0.4969], ["In", 0.0955, 0.2257, 0.5893], ["O", 0.4199, 0.2415, 0.6823], ["O", 0.4886, 0.2115, 0.3433], ["O", 0.5676, 0.004, 0.4025], ["O", 0.1364, 0.0572, 0.2906], ["O", 0.0281, 0.9821, 0.8642], ["Ta", 0.5807, 0.5381, 0.8504], ["O", 0.5154, 0.5516, 0.643], ["O", 0.4749, 0.6202, 0.8404], ["Ta", 0.3476, 0.1268, 0.5342], ["O", 0.5857, 0.9265, 0.6329], ["O", 0.4878, 0.726, 0.5608], ["In", 0.2741, 0.0621, 0.3465], ["O", 0.8997, 0.5247, 0.3749], ["In", 0.9688, 0.9215, 0.5914], ["O", 0.6189, 0.4948, 0.7822], ["O", 0.0392, 0.5999, 0.6422], ["In", 0.4893, 0.4404, 0.7107], ["O", 0.147, 0.7501, 0.4291], ["In", 0.2181, 0.0901, 0.6744], ["O", 0.0652, 0.2887, 0.7213], ["O", 0.9579, 0.1629, 0.442], ["In", 0.5749, 0.2626, 0.6276], ["O", 0.7341, 0.3308, 0.815], ["O", 0.5063, 0.2132, 0.4875], ["O", 0.2686, 0.8605, 0.3469], ["O", 0.4955, 0.3841, 0.89], ["O", 0.3144, 0.1298, 0.8893], ["O", 0.0874, 0.5534, 0.3198], ["O", 0.7431, 0.4223, 0.5835], ["Ta", 0.5821, 0.2008, 0.4113], ["O", 0.3623, 0.2801, 0.2565], ["O", 0.953, 0.2423, 0.8168], ["Ta", 0.8354, 0.8768, 0.8567], ["O", 0.3695, 0.7925, 0.828], ["Ta", 0.1968, 0.0808, 0.8156], ["O", 0.4349, 0.7489, 0.3959], ["Ta", 0.9032, 0.3733, 0.3272], ["O", 0.8081, 0.8456, 0.7876], ["In", 0.6725, 0.4225, 0.5065], ["O", 0.0139, 0.0704, 0.6532], ["O", 0.55, 0.7954, 0.7184], ["O", 0.3072, 0.7893, 0.6057], ["Ta", 0.21, 0.7697, 0.6662], ["In", 0.901, 0.9371, 0.7181], ["Ta", 0.7828, 0.4602, 0.7632], ["O", 0.2001, 0.8977, 0.8217], ["O", 0.7456, 0.6857, 0.8827], ["O", 0.9754, 0.2537, 0.3176], ["In", 0.736, 0.7535, 0.4957], ["In", 0.3965, 0.663, 0.7699], ["Ta", 0.0639, 0.0817, 0.464], ["O", 0.8035, 0.3737, 0.2711], ["O", 0.6718, 0.5358, 0.3264], ["O", 0.2246, 0.4346, 0.5822], ["In", 0.1365, 0.695, 0.8009], ["O", 0.7372, 0.2521, 0.3655], ["Ta", 0.7643, 0.5945, 0.3879], ["Ta", 0.4845, 0.8944, 0.5613], ["O", 0.1683, 0.5253, 0.8144], ["O", 0.3908, 0.9451, 0.6965], ["O", 0.3802, 0.1582, 0.7922], ["Ta", 0.8885, 0.2477, 0.6916], ["O", 0.0482, 0.762, 0.2781], ["O", 0.6796, 0.1825, 0.6764], ["O", 0.5824, 0.5493, 0.512], ["O", 0.8482, 0.6207, 0.4724], ["O", 0.209, 0.2593, 0.8283], ["O", 0.595, 0.0375, 0.778], ["O", 0.6754, 0.7067, 0.4126], ["O", 0.0967, 0.6242, 0.5209], ["Ta", 0.5744, 0.9831, 0.7041], ["O", 0.3326, 0.4573, 0.7502], ["O", 0.204, 0.9387, 0.512], ["Ta", 0.6419, 0.8676, 0.3982], ["O", 0.3737, 0.0481, 0.418], ["In", 0.4321, 0.4988, 0.5671], ["O", 0.6453, 0.4045, 0.4212], ["O", 0.7341, 0.2309, 0.4629], ["Ta", 0.1319, 0.3498, 0.79], ["O", 0.4474, 0.0647, 0.5819], ["O", 0.195, 0.0932, 0.5907], ["In", 0.9902, 0.0818, 0.3324], ["In", 0.7483, 0.1495, 0.8364], ["In", 0.0634, 0.4882, 0.5784], ["O", 0.2293, 0.6882, 0.7298], ["O", 0.1193, 0.8725, 0.671], ["O", 0.2376, 0.2021, 0.495], ["O", 0.9488, 0.316, 0.5296], ["O", 0.7615, 0.8203, 0.571], ["O", 0.9291, 0.628, 0.7868], ["O", 0.7027, 0.4606, 0.6924], ["Ta", 0.3571, 0.8618, 0.4198], ["In", 0.4252, 0.0104, 0.823], ["O", 0.775, 0.9487, 0.3471], ["O", 0.9581, 0.2963, 0.626], ["Ta", 0.0718, 0.7053, 0.3448], ["O", 0.966, 0.7408, 0.5679], ["O", 0.8971, 0.4004, 0.7274], ["H", 0.3804, 0.2824, 0.2197], ["H", 0.2659, 0.1979, 0.2639], ["H", 0.6868, 0.3776, 0.1964], ["H", 0.0505, 0.8512, 0.2738], ["H", 0.5691, 0.1832, 0.8953], ["H", 0.2601, 0.0972, 0.9211], ["H", 0.3937, 0.7581, 0.8587], ["H", 0.386, 0.2374, 0.8917]]}, "structure_after_r2scan": {"lattice_angstrom": [[11.0, 0.0, 0.0], [-5.5, 9.526, 0.0], [0.0, 0.0, 25.738]], "sites_fractional": [["Mo", 0.1587, 0.6984, 0.0514], ["S", 0.8248, 0.3642, 0.9911], ["S", 0.8256, 0.3655, 0.1126], ["Mo", 0.3259, 0.0312, 0.0519], ["S", 0.9915, 0.6977, 0.9907], ["S", 0.992, 0.698, 0.1124], ["Mo", 0.1586, 0.1991, 0.0525], ["S", 0.8265, 0.8663, 0.9903], ["S", 0.8247, 0.8641, 0.112], ["Mo", 0.3254, 0.5316, 0.0516], ["S", 0.9928, 0.199, 0.9911], ["S", 0.9916, 0.1987, 0.1128], ["Mo", 0.4923, 0.865, 0.0514], ["S", 0.1586, 0.5314, 0.9909], ["S", 0.159, 0.5322, 0.1123], ["Mo", 0.4921, 0.365, 0.0523], ["S", 0.1578, 0.0318, 0.9927], ["S", 0.1583, 0.0307, 0.1127], ["Mo", 0.6588, 0.6986, 0.0507], ["S", 0.3251, 0.3643, 0.9915], ["S", 0.3259, 0.3659, 0.1131], ["Mo", 0.826, 0.0321, 0.0517], ["S", 0.4913, 0.698, 0.9903], ["S", 0.4927, 0.6986, 0.1118], ["Mo", 0.6588, 0.1979, 0.0523], ["S", 0.3256, 0.8653, 0.9905], ["S", 0.3257, 0.8644, 0.1123], ["Mo", 0.8252, 0.5318, 0.0517], ["S", 0.4936, 0.1992, 0.9921], ["S", 0.4909, 0.1969, 0.1127], ["Mo", 0.9912, 0.8637, 0.0517], ["S", 0.6578, 0.5301, 0.9914], ["S", 0.6591, 0.534, 0.112], ["Mo", 0.9922, 0.3651, 0.0518], ["S", 0.6598, 0.0324, 0.9915], ["S", 0.6586, 0.0307, 0.1126], ["O", 0.5748, 0.0994, 0.8833], ["O", 0.8247, 0.7621, 0.6692], ["O", 0.3981, 0.878, 0.4937], ["O", 0.7074, 0.9268, 0.4649], ["O", 0.6001, 0.3674, 0.2052], ["In", 0.6344, 0.7582, 0.6415], ["Ta", 0.8278, 0.1452, 0.4984], ["O", 0.7975, 0.0474, 0.7132], ["O", 0.7568, 0.9786, 0.8748], ["O", 0.934, 0.7612, 0.3719], ["O", 0.6732, 0.0412, 0.5461], ["O", 0.4417, 0.3039, 0.5751], ["O", 0.9384, 0.8659, 0.4795], ["In", 0.8485, 0.597, 0.6315], ["O", 0.9657, 0.0735, 0.539], ["O", 0.1282, 0.0729, 0.4006], ["O", 0.1094, 0.0416, 0.751], ["In", 0.6007, 0.3516, 0.2831], ["Ta", 0.0384, 0.7423, 0.4959], ["In", 0.1075, 0.2223, 0.5898], ["O", 0.4229, 0.2344, 0.6833], ["O", 0.4921, 0.2086, 0.3423], ["O", 0.5636, 0.9981, 0.3999], ["O", 0.1352, 0.0637, 0.2956], ["O", 0.0312, 0.9766, 0.8654], ["Ta", 0.5865, 0.5328, 0.8493], ["O", 0.5091, 0.5462, 0.6433], ["O", 0.4791, 0.6135, 0.8397], ["Ta", 0.3497, 0.1294, 0.5347], ["O", 0.5809, 0.9148, 0.6331], ["O", 0.4926, 0.7256, 0.5524], ["In", 0.277, 0.0646, 0.3473], ["O", 0.898, 0.5238, 0.3735], ["In", 0.9674, 0.9149, 0.5944], ["O", 0.6239, 0.4909, 0.7805], ["O", 0.0431, 0.5933, 0.6415], ["In", 0.4906, 0.434, 0.7103], ["O", 0.1444, 0.75, 0.4292], ["In", 0.2213, 0.0804, 0.6764], ["O", 0.0731, 0.2871, 0.7187], ["O", 0.9561, 0.1383, 0.4447], ["In", 0.577, 0.258, 0.6274], ["O", 0.7401, 0.3273, 0.8133], ["O", 0.5094, 0.2145, 0.4891], ["O", 0.2691, 0.8621, 0.3483], ["O", 0.5012, 0.3769, 0.8878], ["O", 0.3175, 0.1263, 0.8895], ["O", 0.0898, 0.5567, 0.3203], ["O", 0.7475, 0.4159, 0.5833], ["Ta", 0.5857, 0.1999, 0.4104], ["O", 0.3669, 0.2892, 0.2594], ["O", 0.9533, 0.2306, 0.8122], ["Ta", 0.8379, 0.873, 0.8595], ["O", 0.3719, 0.7848, 0.8293], ["Ta", 0.199, 0.0754, 0.8169], ["O", 0.4285, 0.7427, 0.3992], ["Ta", 0.9068, 0.3754, 0.3271], ["O", 0.8111, 0.843, 0.7902], ["In", 0.6806, 0.4194, 0.5064], ["O", 0.0152, 0.0654, 0.6554], ["O", 0.5568, 0.7924, 0.7192], ["O", 0.3127, 0.7816, 0.6065], ["Ta", 0.2128, 0.7612, 0.6667], ["In", 0.9039, 0.9315, 0.7203], ["Ta", 0.7862, 0.4536, 0.7607], ["O", 0.2011, 0.8904, 0.8216], ["O", 0.7491, 0.6797, 0.8829], ["O", 0.9807, 0.2554, 0.3233], ["In", 0.7182, 0.7548, 0.5002], ["In", 0.4021, 0.6596, 0.7702], ["Ta", 0.0695, 0.0644, 0.4702], ["O", 0.8085, 0.3722, 0.2701], ["O", 0.6702, 0.5335, 0.3274], ["O", 0.2274, 0.4328, 0.5822], ["In", 0.1382, 0.687, 0.802], ["O", 0.7392, 0.2522, 0.3647], ["Ta", 0.7611, 0.5927, 0.3889], ["Ta", 0.4868, 0.8916, 0.5606], ["O", 0.1655, 0.5153, 0.8152], ["O", 0.3918, 0.9394, 0.6968], ["O", 0.3807, 0.1493, 0.792], ["Ta", 0.8955, 0.24, 0.6894], ["O", 0.0493, 0.7681, 0.2803], ["O", 0.6816, 0.1748, 0.6748], ["O", 0.5892, 0.5444, 0.514], ["O", 0.8542, 0.6054, 0.4714], ["O", 0.2109, 0.2545, 0.8282], ["O", 0.5943, 0.0301, 0.7779], ["O", 0.6708, 0.7011, 0.415], ["O", 0.1039, 0.6313, 0.5223], ["Ta", 0.577, 0.9811, 0.7035], ["O", 0.335, 0.4529, 0.75], ["O", 0.186, 0.9544, 0.5046], ["Ta", 0.6358, 0.8612, 0.3987], ["O", 0.3784, 0.0517, 0.4186], ["In", 0.4336, 0.4981, 0.5661], ["O", 0.6464, 0.4005, 0.4213], ["O", 0.7319, 0.2158, 0.4616], ["Ta", 0.1356, 0.3446, 0.7886], ["O", 0.4436, 0.0601, 0.5819], ["O", 0.1971, 0.0829, 0.5937], ["In", 0.9893, 0.0804, 0.3415], ["In", 0.751, 0.1441, 0.8353], ["In", 0.0639, 0.4825, 0.576], ["O", 0.233, 0.6807, 0.7303], ["O", 0.1208, 0.8627, 0.6721], ["O", 0.2374, 0.2105, 0.502], ["O", 0.9525, 0.3156, 0.5256], ["O", 0.7584, 0.8129, 0.5763], ["O", 0.9329, 0.6219, 0.7832], ["O", 0.7023, 0.453, 0.6902], ["Ta", 0.3562, 0.8625, 0.42], ["In", 0.4261, 0.0024, 0.8242], ["O", 0.7728, 0.9433, 0.3491], ["O", 0.9609, 0.2877, 0.6232], ["Ta", 0.0709, 0.7064, 0.3463], ["O", 0.9667, 0.7372, 0.5687], ["O", 0.8974, 0.3916, 0.724], ["H", 0.3777, 0.2963, 0.2221], ["H", 0.2703, 0.2106, 0.2675], ["H", 0.6936, 0.3876, 0.1962], ["H", 0.0523, 0.8579, 0.2766], ["H", 0.5728, 0.1824, 0.8948], ["H", 0.2599, 0.0968, 0.9209], ["H", 0.3969, 0.7508, 0.86], ["H", 0.3921, 0.2348, 0.8912]]}, "definitions": "The barrier for holes is the channel's valence edge less the insulator's, and that for electrons is the insulator's conduction edge less the channel's. By our own rule, the glass's valence edge passes over one filled level for every 20 anions, which in oxides usually puts it 0.2 to 0.7 eV under the highest, and with nitrogen can put it further. Its conduction edge passes over up to as many empty levels that are spread over fewer than ten atoms.", "run_times": ["r²SCAN and HSE06 on the channel in our DFT code, 2 runs (3 to 12 atoms): 8 to 30 s each on 16 vCPUs (AMD EPYC, Intel Xeon).", "melt, quench and vibrations of the glass with PET-MAD, 6 runs (108 atoms): 1,815 to 2,124 s each on 4 vCPUs (AMD EPYC).", "r²SCAN relaxation of the glass in our DFT code, 6 runs (108 atoms): 241 to 476 s each on 16 vCPUs (AMD EPYC).", "levels of the glass in our DFT code, once with HSE06 and twice with dielectric-dependent PBE0, 6 runs (108 atoms): 308 to 527 s each on 16 vCPUs (AMD EPYC, Intel Xeon).", "melt and quench of the film with PET-MAD, 16 runs (126 atoms): 1,960 to 2,379 s each on 4 vCPUs (AMD EPYC).", "relaxation of the sheet on the film with PET-MAD and D3, 16 runs (162 atoms): 306 to 633 s each on 4 vCPUs (AMD EPYC, Intel Xeon).", "r²SCAN+rVV10 relaxation of the stack in our DFT code, 16 runs (162 atoms): 56 to 187 s each on 16 vCPUs (AMD EPYC, Intel Xeon)."]}